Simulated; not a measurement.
{"formula": "LaCoAl4", "space_group": "Pmma", "property": "electron–phonon coupling and superconductivity", "method": {"name": "Harmonic phonons and their coupling to the electrons by linear response in r²SCAN, without spin–orbit coupling, and then the isotropic Eliashberg equations, with an assumed μ* of 0.13, the conventional value (arXiv:cond-mat/9604124), which we take at the phonons' root mean square energy", "program": "dft", "known_error": "In our tests on 39 superconductors it gave 0.3 to 5.5 times the measured transition temperature, and typically 1.3 times, on 20 its λ was typically 1.5 times the value inferred from experiment, and a few metals that hardly superconduct, or don't, got transitions of up to 12 K."}, "notes": ["The mesh of phonons stands for a supercell 11 Å wide. The electrons' smearing of 0.4 eV, with which the phonons were calculated, can hide a weak charge-density wave. For the sums over the Fermi surface, the phonons and their coupling were interpolated onto a much denser mesh.", "A transition temperature of zero means that none was found down to 0.1 K."], "caution": "Some of these results are doubtful; see the notes after them.", "values": {"electron_phonon_coupling_lambda": 0.19, "lambda_by_the_element_that_moves": {"La": 0.07, "Co": 0.04, "Al": 0.09}, "three_lowest_branches_share_of_lambda_percent": 27, "most_strongly_coupled_share_of_the_zone_that_gives_half_of_lambda_percent": 18, "superconducting_temperature_K": 0.0, "superconducting_temperature_at_other_mu_star_K": {"0.10": 0, "0.16": 0}, "superconducting_temperature_anisotropic_K": 0.0, "sommerfeld_coefficient_with_phonon_enhancement_mJ_per_K2_per_mol_of_formula_units": 3.0, "states_of_both_spins_at_fermi_level_per_eV_per_atom": 0.18, "plasma_energy_eV": 1.7, "root_mean_square_fermi_speed_1e6_m_per_s": 0.33, "coupling_weighted_logarithmic_mean_phonon_energy_meV": 17, "coupling_weighted_root_mean_square_phonon_energy_meV": 23, "lambda_times_mean_square_phonon_energy_meV2": 100, "phonon_energy_below_which_half_of_lambda_lies_meV": 21, "highest_phonon_energy_meV": 56}, "structure": {"cell": {"a": 7.663, "b": 4.037, "c": 7.017}, "sites": [["La", "2e", 0.25, 0, 0.3899], ["Co", "2e", 0.25, 0, 0.8208], ["Al", "2a", 0, 0, 0], ["Al", "2f", 0.25, 0.5, 0.0449], ["Al", "4j", 0.072, 0.5, 0.7142]], "relaxed_in": "r²SCAN", "starting_structure": "a measured one from the Crystallography Open Database"}, "ground_state": {"method": "r²SCAN", "program": "dft", "energy_above_hull_meV_per_atom": 0, "magnetic_order": "none"}, "notes_on_the_results": {"notes": ["The density of states is averaged over much less than 0.1 eV, and a mean over that range differs from it.", "With an eighth of the points on the mesh for the Fermi surface, λ comes out 3% lower. The density of states on the mesh for the Fermi surface is 3% above the converged one, so λ is probably about as much too high. The figure that is given for the states at the Fermi level is the converged one, and not the mesh's. There were 2 runs, in which the phonons' mesh, the k-points and the Fermi surface's mesh stood for supercells of the following widths. At 11, 33 and 89 Å, the Fermi surface wasn't well resolved, and λ was 0.19. The run at 11, 33 and 134 Å gave this result. The phonons' own mesh wasn't refined. At q = (0.5, 0, 0), q = (0.5, 0, 0.5), q = (0.5, 0.5, 0) and q = (0.5, 0.5, 0.5) in the reciprocal axes of the cell that is given, where a distortion would double the primitive cell, the phonons are merely interpolated, so an instability there could be missed."]}, "run_times": {"this_property": ["r²SCAN single point, 2 runs (12 atoms): 6 s (54 k-points) and 23 s (384 k-points) on 4 vCPUs (Intel Xeon 6975P-C).", "r²SCAN relaxation (12 atoms, 168 k-points, 4 steps): 24 s on 4 vCPUs (Intel Xeon Platinum 8259CL).", "r²SCAN DFPT electron–phonon coupling with its ground state, Boltzmann resistivity and Eliashberg equations, 2 runs (12 atoms, 216 k-points, 8-point q-mesh): 1.8 h (4,096-point fine k- and q-mesh) and 1.9 h (13,824-point fine k- and q-mesh) on 60 vCPUs (Intel Xeon).", "Together these used 220 vCPU-hours.", "Of these, the runs added for the Boltzmann equation for a metal (methods run: r²SCAN, r²SCAN DFPT) used 106 vCPU-hours.", "Of these, the runs added for Eliashberg theory (methods run: r²SCAN DFPT) used 114 vCPU-hours.", "A calculation may also rest on runs that weren't added for it."]}}